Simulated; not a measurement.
{"formula": "Ag5Au4Zn2", "space_group": "P2/m", "property": "plasma frequency and Fermi velocity", "method": {"name": "r²SCAN", "program": "The DFT code and BoltzTraP2 26.3.1", "known_error": "In our tests on 28 metals, its plasma frequencies missed the measured ones by 13% in the median and were mostly too high, most of all in the magnets Fe and FeSn, at 1.7 and 2.6 times the measured."}, "notes": ["BoltzTraP2 interpolated the bands from 2184 irreducible k-points. The sums over the Fermi surface are at 300 K, without spin–orbit coupling. The plasma frequency is Drude's, unscreened. All electrons are taken to have one mean free path λ, which isn't calculated. Correlations that make electrons heavier are left out."], "structure": {"cell": {"a": 7.267, "b": 2.899, "c": 8.973, "beta": 94.68}, "sites": [["Ag", "1a", 0, 0, 0], ["Ag", "2m", 0.0414, 0, 0.3243], ["Ag", "2m", 0.3318, 0, 0.8558], ["Au", "2n", 0.2637, 0.5, 0.5714], ["Au", "2n", 0.305, 0.5, 0.1314], ["Zn", "2m", 0.4228, 0, 0.3628]], "relaxed_in": "r²SCAN", "starting_structure": "a calculated one from the Alexandria database"}, "values": {"plasma_frequency_eV": 6.14, "rms_fermi_velocity_1e5_m_per_s": 9.65, "resistivity_times_mean_free_path_1e-16_ohm_m2": 13.7, "lowest_plasma_frequency_eV": 5.56, "highest_plasma_frequency_eV": 6.55, "resistivity_times_mean_free_path_along_best_axis_1e-16_ohm_m2": 10.9, "resistivity_times_mean_free_path_along_worst_axis_1e-16_ohm_m2": 17.6}, "ground_state": {"method": "r²SCAN", "program": "dft", "energy_above_hull_meV_per_atom": 30, "magnetic_order": "none"}, "notes_on_the_results": {"notes": ["The plasma frequency is 6.55 eV along b, 6.26 at 2° from the normal to the ab plane and 5.56 at 2° from a, with a root mean square of 6.14. On their own k-mesh, these sums have 0.27 states per eV and atom at the Fermi level.", "The resistivity times λ is 10.9 × 10⁻¹⁶ Ω m² along b, 14.2 at 5° from the normal to the ab plane and 17.6 at 5° from a, with a harmonic mean of 13.7."]}, "run_times": {"this_property": ["r²SCAN single point with band energies, 9 runs (11 atoms, 264 k-points): from 13 s (bands at 116 k-points) to 29 s (bands at 782 k-points) on 16 vCPUs (AMD EPYC), summing to 3.4 min.", "BoltzTraP2, band interpolation and Boltzmann transport, 4 runs (11 atoms, 8 bands): from 15 s (116 irreducible k-points) to 28 s (2,184 irreducible k-points) on 4 vCPUs (AMD EPYC), summing to 75 s.", "Together these used 60 vCPU-minutes."]}}